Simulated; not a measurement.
{"guest": "Ni", "face": "TiN(100)", "about": "Ni in place of Ti, from the face inwards. That bears on whether it gathers at the face of a growing film of TiN, or is buried in it.", "method": "Plane-wave PAW DFT in VASP 6.6.1, with its usual datasets at 450 eV. rev-vdW-DF2 made the structures, from the proposals of the learned potential PET-MAD. RPBE, BEEF-vdW and r²SCAN+rVV10 are single points on those, with all lengths scaled to each one's own lattice. The face is an ideal one, in a small cell with no other defect, and energies are electronic unless they say otherwise. The slab is Ti48N48, 10.6 Å thick with its lowest 32 atoms held, in a cell of 0.72 nm² by 24.1 Å. Its k-mesh is 3×3 for structures and 4×4 shifted for energies, which are extrapolated from a Gaussian smearing of 0.2 eV, and have a dipole correction. The slab's runs have no spin, and each state was tested for a magnet from one start in rev-vdW-DF2. Against rev-vdW-DF2's, lengths are +1.1% in RPBE, +0.6% in BEEF-vdW, +0.0% in r²SCAN+rVV10. The guest is counted from ferromagnetic solid Ni, and the atom that it replaces from solid Ti, which needn't be in equilibrium with this compound.", "search": "One Ti atom was replaced in each of 3 of its planes. At each site, PET-MAD relaxed 32 starts up to 1.5 Å off the site, and DFT the lowest one or two that stayed within 2.4 Å of it and left the other atoms on theirs. Any structure in which whole planes of the film had slid was set aside, even if lower, since these values are for the unfaulted film. The guest may be lower between the atoms, on top of the face, or where a neighbour has filled the site, none of which is sought here, and nor is any barrier.", "known_errors": ["Our check against measurements, mostly quoted ones, had only lone atoms in pure metals, with no halogen and only two on a lattice site. It added the interstitials' zero-point energies. For the deepest H's energy against the enthalpy of solution in the bulk, in 14 cases (H), rev-vdW-DF2 was off by a mean 0.11 eV (24% of their mean size), and by 21% in the changes between them, which met our mark. The first figure is 42% in RPBE, 52% in BEEF-vdW and 23% in r²SCAN+rVV10. For the face's state against the deepest, beside the enthalpy of segregation, in 15 cases (C, S, Si and H), rev-vdW-DF2 was off by a mean 0.29 eV (23% of their mean size), and by 56% in the changes between them, which missed our mark. The first figure is 25% in RPBE, 25% in BEEF-vdW and 30% in r²SCAN+rVV10. Those on a lattice site were off by 0.70 eV (50%) and 0.75 eV (79%), against measurements that we had marked beforehand as weak.", "In random samples, the differences between a case's states and tops moved by a mean 0.01 eV (1% of their mean size) and at most 0.10 eV, in 174 cases, with two more k-points each way in rev-vdW-DF2. Lone atoms' formation energies then moved by a mean 0.01 eV (1% of their mean size) and at most 0.14 eV, in 171 cases. The Bader charges' grid wasn't tested.", "Our DFT code, a second code with its own datasets, differed on the energies between states and tops by a mean 0.02 eV (1% of their mean size) and at most 0.14 eV, in 122 cases, and in r²SCAN+rVV10 by a mean 0.02 eV (1% of their mean size) and at most 0.15 eV, in 122 cases. It didn't repeat the formation energies.", "On lattice sites, a larger slab moved those differences in rev-vdW-DF2 by a mean 0.11 eV (13% of their mean size) and at most 0.53 eV, in 18 cases, and the formation energies by a mean 0.09 eV (5% of their mean size) and at most 0.59 eV, in 20 cases.", "Between the atoms, a larger slab moved those differences in rev-vdW-DF2 by a mean 0.08 eV (4% of their mean size) and at most 0.37 eV, in 9 cases, and the formation energies by a mean 0.05 eV (4% of their mean size) and at most 0.20 eV, in 9 cases.", "With three times the starts, on the same potential, 1 of 119 states and 1 of 15 tops were new or over 0.05 eV lower."], "sites": [{"site_under_the_outermost_atoms_Å": 0.2, "the_guest_lies": "in the site", "formation_energy_eV": {"rev-vdW-DF2": 4.23, "RPBE": 3.87, "BEEF-vdW": 3.97, "r²SCAN+rVV10": 4.22, "range": "0.36 eV, 9% of their mean size", "signs": "agree"}, "energy_over_that_at_4.2_Å_eV": {"signs": "agree"}, "in_rev-vdW-DF2": {"move_off_the_site_Å": 0.51, "height_over_the_clean_face's_outermost_atoms_Å": -0.13, "nearest_neighbours_Å": {"N": [1.9, 1.9, 2.14], "Ti": [2.49, 2.67, 2.67]}, "bader_charge_e": 0.52, "largest_move_of_a_film_atom_Å": 0.13, "it_and_its_neighbours_Å": "Ni 0.00 0.00 -0.13; N 0.39 -1.85 0.02; N -1.85 0.39 0.02; N 0.37 0.37 -2.20; Ti -1.76 -1.76 -0.14; Ti 0.37 -1.68 -2.17; Ti -1.68 0.37 -2.17"}}, {"site_under_the_outermost_atoms_Å": 2.2, "the_guest_lies": "in the site", "formation_energy_eV": {"rev-vdW-DF2": 4.12, "RPBE": 3.76, "BEEF-vdW": 3.86, "r²SCAN+rVV10": 4.07, "range": "0.36 eV, 9% of their mean size", "signs": "agree"}, "energy_over_that_at_4.2_Å_eV": {"signs": "agree"}, "in_rev-vdW-DF2": {"move_off_the_site_Å": 0.57, "height_over_the_clean_face's_outermost_atoms_Å": -1.66, "nearest_neighbours_Å": {"N": [1.92, 2.07, 2.07, 2.3, 2.31], "Ti": [2.52, 2.52, 2.66, 2.66, 2.84]}, "bader_charge_e": 0.49, "largest_move_of_a_film_atom_Å": 0.26, "it_and_its_neighbours_Å": "Ni 0.00 0.00 -1.66; N 0.11 0.11 0.26; N -2.01 0.12 -2.13; N 0.13 -2.01 -2.13; N 0.13 2.25 -2.14; N 2.25 0.12 -2.14; Ti -1.99 0.12 -0.13; Ti 0.12 -2.00 -0.13; Ti 0.12 2.20 -0.16; Ti 2.20 0.12 -0.16; Ti -1.97 -1.97 -2.19"}}, {"site_under_the_outermost_atoms_Å": 4.2, "the_guest_lies": "in the site", "formation_energy_eV": {"rev-vdW-DF2": 4.53, "RPBE": 4.17, "BEEF-vdW": 4.29, "r²SCAN+rVV10": 4.5, "range": "0.36 eV, 8% of their mean size", "signs": "agree"}, "in_rev-vdW-DF2": {"move_off_the_site_Å": 0.48, "height_over_the_clean_face's_outermost_atoms_Å": -4.57, "nearest_neighbours_Å": {"N": [1.93, 1.95, 1.95], "Ti": [2.61, 2.61, 2.63]}, "bader_charge_e": 0.59, "largest_move_of_a_film_atom_Å": 0.14, "it_and_its_neighbours_Å": "Ni 0.00 0.00 -4.57; N 0.27 0.26 -6.47; N -1.91 0.27 -4.27; N 0.27 -1.91 -4.27; Ti -1.87 0.25 -6.38; Ti 0.26 -1.87 -6.38; Ti -1.85 -1.85 -4.24"}}], "doubts": ["Some of these results are doubtful; see the notes after them."], "notes_on_the_results": {"doubts": ["The state at 0.2 Å may be a magnet, as its test with spin gave no usable energy."]}, "run_times": ["rev-vdW-DF2 single points on a crystal at several volumes in VASP, 3 runs (1 to 2 atoms): 356 to 539 s each on 16 vCPUs (AMD EPYC).", "RPBE single points on a crystal at several volumes in VASP, 3 runs (1 to 2 atoms): 38 to 63 s each on 16 vCPUs (AMD EPYC).", "BEEF-vdW single points on a crystal at several volumes in VASP, 3 runs (1 to 2 atoms): 380 to 542 s each on 16 vCPUs (AMD EPYC).", "r²SCAN+rVV10 single points on a crystal at several volumes in VASP, 3 runs (1 to 2 atoms): 106 to 160 s each on 16 vCPUs (AMD EPYC).", "a search with the learned potential PET-MAD, 4 runs (96 atoms): 50 to 83 s each on 16 vCPUs (AMD EPYC, Intel Xeon).", "rev-vdW-DF2 relaxation of a slab in VASP, with the learned potential PET-MAD choosing the steps, 8 runs (96 atoms): 2,217 to 29,016 s each on 16 vCPUs (AMD EPYC, Intel Xeon).", "rev-vdW-DF2 single point on a slab in VASP, with Bader's charges by critic2, 4 runs (96 atoms): 1,274 to 7,347 s each on 16 vCPUs (AMD EPYC, Intel Xeon).", "RPBE, BEEF-vdW and r²SCAN+rVV10 single points on a slab in VASP, 4 runs (96 atoms): 6,830 to 10,527 s each on 16 vCPUs (AMD EPYC, Intel Xeon).", "rev-vdW-DF2 test for spin in VASP, 4 runs (96 atoms): 10,391 to 25,176 s each on 16 vCPUs (AMD EPYC)."]}